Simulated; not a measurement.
{"formula": "PaVCl6", "space_group": "C2/m", "property": "band gap", "method": {"name": "HSE06, without phonons or spin–orbit coupling", "program": "dft", "known_error": "We have no test on such magnets, and in our tests on four magnetic dioxides of actinides HSE06 missed the measured gap by 0.3 eV on average."}, "notes": ["The least direct gap is taken within one spin.", "HSE06's band edges were sought on its k-mesh, at points where the ground state's bands lie at or near their edges, and where its own levels pointed to a narrower gap. So a place that symmetry doesn't fix is usually taken from those bands, and is only rough.", "Excitations within a partly filled d shell can absorb light far below this gap.", "Spin–orbit coupling, which is left out, splits a partly filled f shell, and may change this gap markedly.", "Coordinates of k are in the reciprocal axes of the conventional cell.", "The remaining notes are on the crystal's structure and ground state.", "Few compounds of Pa have been made, so a missing competing phase is likelier than usual.", "A partly filled 5f shell has several states in r²SCAN, and a calculation can end in one that is up to 0.1 eV per atom above the lowest, with another gap and another ranking of the magnetic orders.", "r²SCAN puts the filled 5f levels of protactinium too high and the empty ones too low, so the real gap may be much wider than r²SCAN's, as it was by 1.5 to 2 eV in our tests of three dioxides.", "r²SCAN+U+rVV10 can choose the wrong magnetic order, or give one to a crystal that really has none."], "caution": "The crystal's structure or ground state is in some doubt; see the notes after the results.", "structure": {"cell": {"a": 6.359, "b": 10.951, "c": 6.346, "beta": 107.53}, "sites": [["Pa", "2a", 0, 0, 0], ["V", "2d", 0, 0.5, 0.5], ["Cl", "4i", 0.2536, 0, 0.7395], ["Cl", "8j", 0.2313, 0.3391, 0.7372]], "relaxed_in": "r²SCAN+U+rVV10 (U = 1 eV on V)", "starting_structure": "a calculated one from the Alexandria database"}, "values": {"band_gap_eV": 3.2, "gap_type": "indirect, but nearly direct", "valence_top_at": "zone-boundary point k = (0, 1, 0.5)", "conduction_bottom_at": "near k = (0.34, 0.96, −0.19)", "least_direct_gap_eV": 3.22, "least_direct_gap_at": "zone-boundary point k = (0.5, 0.5, 0)", "band_gap_with_spin_orbit_eV": null, "sizes_of_the_largest_moments_within_atomic_spheres_μB": {"V": 2.47, "Pa": 0.94}}, "ground_state": {"method": "r²SCAN+U+rVV10", "program": "dft", "energy_above_hull_meV_per_atom": 47, "band_gap_eV": 1.12, "band_gap_with_spin_orbit_eV": 0.96, "magnetic_order": "ferromagnetic", "kind_of_order_is_decided_in_this_method": false}, "notes_on_the_results": {"notes": ["Both edges belong to the majority spin.", "HSE06 with spin–orbit coupling isn't set up here for magnets. The change that the coupling makes in r²SCAN+U+rVV10 would leave a gap of 3.04 eV, but what it does to this partly filled shell there needn't hold in HSE06.", "The remaining notes are on the crystal's structure and ground state.", "The ground state's moments on protactinium are the spins alone, without the orbital moments that spin–orbit coupling brings. The real moments on protactinium, and their order, may be quite different, or they may vanish.", "The magnetic order is undecided, since the lowest states are too close to rank with confidence."]}, "run_times": {"this_property": ["HSE06 single point with band energies, 2 runs (8 atoms, 36 k-points, bands at 5 k-points, spin-polarised): 93 s to 2.1 min each on 16 vCPUs (AMD EPYC).", "PBEsol+U single point, 2 runs (8 atoms, 18 k-points, spin-polarised): 7 to 83 s each on 4 vCPUs.", "PBEsol+U search for the lowest filling of the orbitals (8 atoms, 18 k-points, spin-polarised, light settings): 61 s on 4 vCPUs (AMD EPYC).", "Together these used 69 vCPU-minutes."]}}